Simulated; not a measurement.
{"formula": "AlWO4", "space_group": "C2/m", "property": "vacancy", "of": {"defect": "O vacancy", "site": ["O", "4i", 0.3849, 0, 0.2219], "charge": 0}, "method": {"name": "r²SCAN+U (U = 3 eV on W) supercell, relaxed in a fixed cell", "program": "dft", "known_error": ""}, "notes": ["It is in a supercell of 96 atoms that repeats every 10.8 Å.", "With a U, the energy of elemental O has a shift that is fitted to measured formation enthalpies.", "In the compound the chemical potential of O is at most its element's, and wherever it is lower, the vacancy costs less by as much.", "Only the neutral defect was calculated, though in a crystal with a gap a charged one may cost less.", "An element's sites are numbered in the order in which the structure lists them.", "The values leave out spin–orbit coupling.", "The remaining notes are on the crystal's structure and ground state.", "In our tests on oxides, the gap in r²SCAN with a U missed measured ones by 0.5 eV on average, and was about as often too wide as too narrow."], "values": {"formation_energy_with_its_atom_put_in_its_element_eV": 5.68, "may_be_in_an_excited_spin_state": true, "element_as": "O₂'s fitted energy", "change_of_net_moment_muB": null}, "structure": {"cell": {"a": 9.114, "b": 5.726, "c": 4.563, "beta": 92.34}, "sites": [["Al", "4i", 0.2393, 0, 0.5107], ["W", "4g", 0, 0.272, 0], ["O", "4i", 0.0972, 0, 0.8008], ["O", "4i", 0.3849, 0, 0.2219], ["O", "8j", 0.1506, 0.2544, 0.3028]], "relaxed_in": "r²SCAN+U (U = 3 eV on W)", "starting_structure": "a measured one from the Crystallography Open Database"}, "ground_state": {"method": "r²SCAN+U", "program": "dft", "energy_above_hull_meV_per_atom": 0, "magnetic_order": "none"}, "notes_on_the_results": {"notes": ["Of the sites that DFT relaxed, the cheapest is O2.", "Relaxing moves the nearest atoms: 1 Al by 0.16 Å outwards; 2 W by 0.05 Å outwards on average.", "The crystal's gap in r²SCAN+U is 2.08 eV, and the vacancy leaves 1.0 electrons in it, about 0.7 eV above the valence band, and 1.0 electrons in it, about 1.0 eV above the valence band.", "Taken as a simple anion's, the vacancy frees two electrons. A U can hold them on single atoms, so relaxations were started with them on chosen atoms, and with none chosen. In the lowest, they go mainly to 2 W at 2.0 Å from the empty site. The moment within those atoms' spheres is 0.2 to 0.8 μB, against 0.0 in the crystal. Of the four starts, one ended in that state. The start on 2 W at 2.0 Å ended with them on 2 W at 2.0 Å, 0.17 eV higher. The start on 2 W at 3.9 Å ended with them on 2 W at 2.0 Å, 0.07 eV higher. The start with none chosen, which was run without spin, ended with them partly on 2 W at 2.0 Å, 0.54 eV higher. Other placements may be lower, and opposed spins on those atoms weren't calculated.", "A learned potential (PET-OMat) gave DFT its first guesses, and found no other low minimum by pushing the atoms around this vacancy. Also relaxed: O3, 0.32 eV higher (its largest move is Al's 0.24 Å and its highest filled level lies about 1.0 eV above the valence band); O1, 0.45 eV higher (its largest move is Al's 0.12 Å and its highest filled level lies about 1.0 eV above the valence band).", "Parallel spins gave 2.0 μB. Opposed ones may lie lower, as they did by 0.4 eV in one of our tests, so the moment isn't settled, and the energy may be too high."]}, "run_times": {"this_property": ["The learned potential PET-OMat, relaxations of a supercell with a vacancy (95 atoms, 3 defect positions): 2.5 min on 16 vCPUs (AMD EPYC).", "r²SCAN+U relaxation in a fixed cell, 17 runs (9 k-points): from 38 s (95 atoms, 6 steps) to 9.6 min (95 atoms, spin-polarised, 7 steps) on 16 vCPUs (AMD EPYC), summing to 76 min.", "r²SCAN+U single point, 2 runs (12 atoms): 7 s (72 k-points) and 8 s (128 k-points) on 4 vCPUs (AMD EPYC).", "r²SCAN+U single point (95 atoms, 16 k-points, spin-polarised): 2.1 min on 16 vCPUs (AMD EPYC).", "Together these used 22 vCPU-hours.", "Its runs, timed or not, include those on the perfect crystal, but not any shared ones behind its element's energy."]}}